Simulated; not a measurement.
{"formula": "Rb2SrThS4", "space_group": "P2/m", "property": "point defect", "of": {"defect": "Ho on Th's site"}, "method": {"name": "r²SCAN+rVV10 supercell at one k-point, searched from several starting structures in PBEsol, corrected for its size, and set against HSE06's band edges, with the 4f electrons of Ho held in the core, as many as Ho³⁺ has", "program": "VASP 6.6.1, with our DFT code for the band edges and the permittivity, and pydefect 0.10.1 for the correction", "known_error": "This sort of defect wasn't checked systematically, but donors' levels deeper than 0.1 eV were 0.4 eV from measured ones on average, and anion vacancies' 0.6 eV; any level at which the 4f shell of Ho gains or loses an electron is missing, and so is any charge that needs one, and localised holes were up to 0.8 eV too deep; formation energies were 0.5 eV off for Schottky and Frenkel pairs, nearly all in halides, and a like calculation of neutral oxygen vacancies was 0.8 eV off."}, "notes": ["Charges from +1 to −1 were calculated, in a supercell of 48 atoms whose images lie 11.3 Å apart. There, at one mean-value k-point, away from Γ, VASP relaxed twelve defect structures with PBEsol, and then, with r²SCAN+rVV10, the best at each charge that the defect held. A relaxation stops, often at its first step in the second functional, once it is predicted to gain under 4 meV more in the first or 8 meV in the second, and that gain is counted. One that runs out of steps may have up to 50 meV left. The size correction (after Kumagai and Oba) uses a static permittivity of 7.2 to 12.3 by axis.", "This Ho has no valence electron left to give once the defect's charge is −1, so at +1 the further holes are on the host's atoms. Only the nearest neighbours are listed, so longer bonds may be left out. HSE06 often makes so wide a gap too narrow, by a few tenths of an eV or, in the widest, by over 2 eV, so levels may lie further from one edge or both than is given, and one just inside the true gap may be missed. The edges' error also passes into the formation energies of charged states, and of those with a shallow or localised carrier.", "The remaining notes are on the crystal's structure and ground state.", "The gap in r²SCAN+rVV10 is typically 20 to 30% too narrow, by our tests."], "caution": "Some of these results are doubtful; see the notes after them.", "structure": {"cell": {"a": 7.405, "b": 4.277, "c": 7.987, "beta": 107.87}, "sites": [["Rb", "1a", 0, 0, 0], ["Rb", "1e", 0.5, 0.5, 0], ["Sr", "1f", 0, 0.5, 0.5], ["Th", "1g", 0.5, 0, 0.5], ["S", "2m", 0.2556, 0, 0.701], ["S", "2n", 0.2831, 0.5, 0.3007]], "relaxed_in": "r²SCAN+rVV10", "starting_structure": "a calculated one from the Alexandria database"}, "values": {"host_band_gap_eV": 3.2, "stable_charges": [1, 0, -1], "transition_levels": [{"charges": "+1/0", "above_valence_band_eV": null, "below_conduction_band_eV": null}, {"charges": "0/-1", "above_valence_band_eV": 0.89, "below_conduction_band_eV": 2.32, "kind": "hole localised at the defect"}], "formation_energy_with_fermi_level_at_valence_band_top_eV": {"+1": 0.73, "0": 0.96, "-1": 1.85}, "formation_energy_with_fermi_level_in_mid_gap_eV": 0.25, "growth_for_these_energies": {"favours_the_defect": "most", "chemical_potentials_from_elements_at_0_K_eV": {"Ho": -6.06, "Th": -6.84}, "in_equilibrium_with": ["solid Rb₂ThS₃ from Alexandria", "solid Rb₂S₂ from the Materials Project", "solid RbHoS₂ from the Materials Project"]}, "unpaired_electrons_outside_4f_shells": {"+1": 0, "0": 1, "-1": 0}, "capture_of_a_carrier": {"charge_before": 0, "captures": "electron", "zero_phonon_line_eV": 2.32, "relaxation_energy_eV": 0.64, "mean_phonon_energy_meV": 21, "huang_rhys_factor": 30.4, "classical_barrier_to_nonradiative_capture_eV": 1.1, "emission_peak_if_radiative_eV": 1.68, "emission_width_at_300_K_eV": 0.44}}, "ground_state": {"method": "r²SCAN+rVV10", "program": "our DFT code", "energy_above_hull_meV_per_atom": 1, "magnetic_order": "none"}, "notes_on_the_results": {"notes": ["Aligned by the mean electrostatic potential, HSE06's valence-band top lies 0.37 eV below r²SCAN+rVV10's, and its conduction-band bottom 0.17 eV above r²SCAN+rVV10's, whose gap is 2.66 eV with the supercell's settings. These values leave out spin–orbit coupling, which hardly changes the ground state's gap. Unless it is said below, a deep level stays put while those edges move, so its depth changes by that edge's shift.", "The level (+1/0) isn't settled, since if the localised hole comes out too deep, it comes out too near the valence band. The crossing (+1/−1) doesn't depend on that, and lies 0.56 eV above the valence-band top. At the level (0/−1) the hole is localised on a single S (one with 1 Ho, 3 Rb and 2 Sr neighbours). Its energy is taken from the orbital that it empties, in the distorted cell with that orbital filled, since r²SCAN would spread it out, and moves with the valence-band top from r²SCAN to HSE06.", "At a charge of −1, it has 6 S at 2.74 to 2.84 Å, where Th had 6 S at 2.76 to 2.85 Å. At a charge of +1, it has 6 S at 2.57 to 2.85 Å, where Th had 6 S at 2.76 to 2.85 Å, and lies 0.5 Å off the site, and 2 S atoms have moved 0.8 to 1.0 Å off their sites, and two S have formed a bond of 2.14 Å. At a charge of 0 the defect has the localised hole. 74% of its orbital is on one S. The S's bond to Ho, of 2.74 Å, lengthens by 0.17 Å, its 2 bonds to Sr, of 2.93 Å, lengthen by 0.16 Å, and its 3 bonds to Rb, of 3.26 to 3.49 Å, lengthen by between 0.04 and 0.08 Å.", "These energies put the crystal 1 meV per atom above its competing phases of other formulas, which is within the functional's error, so it is taken as level with them, which narrows the chemical potentials' range or fixes them.", "At a charge of 0 the defect can capture an electron from the conduction-band bottom, which frees 2.32 eV. The atoms then move, by 3.9 amu^½ Å in mass-weighted distance, and give 0.64 eV to phonons, so the emission peaks at 1.68 eV. Of that relaxation, 0.25 eV is the correction for the cell's size, mostly for the ions' polarisation beyond it. The motion and its forces are only those within the cell. By the forces that set off that motion, the phonons' mean energy is 21 meV, and so the Huang–Rhys factor is 30. That makes the band 0.27 eV wide at half its height in the cold, and 0.44 eV at 300 K. The two states' parabolas cross 1.1 eV up, which is the classical barrier to capture without light. Any error in HSE06's gap passes into these energies. Stiff modes rule the phonons' mean energy, so the Huang–Rhys factor is a lower bound. This isn't the light of a transition within Ho's own d or f shells, which wasn't calculated. In our tests in GaN, this method's emission peaks were 0.15 to 0.9 eV too low.", "The 4f electrons of Ho are held in the core, so any band edge, level or trapping that they would bring is left out. Much of the conduction-band bottom lies on Th, whose 5f levels r²SCAN+rVV10 misplaces, so the defect's levels are less sure than usual.", "By this method a hole also traps itself in the perfect crystal, by 0.19 eV, so no more than the rest of its depth binds it to the defect.", "These numbers aren't settled, and are only for information. Counted from the valence-band top, the runs put the level (+1/0) at 0.24 eV.", "With the Fermi level less than 1.35 eV below the conduction-band bottom its energy is below zero, so it would form until it had pushed the Fermi level back."]}, "run_times": {"this_property": ["Our DFT code, r²SCAN single point, 2 runs (8 atoms): 8 s (36 k-points) and 12 s (168 k-points) on 4 vCPUs.", "Our DFT code, r²SCAN single point with band energies, 3 runs (8 atoms): from 12 s (36 k-points, bands at 30 k-points) to 15 s (36 k-points, bands at 108 k-points) on 4 vCPUs, summing to 40 s.", "Our DFT code, HSE06 single point with band energies (8 atoms, 48 k-points, bands at 4 k-points): 67 s on 16 vCPUs (Intel Xeon).", "Our DFT code, r²SCAN DFPT Γ-point phonons, permittivity and Born charges with their ground state (8 atoms, 60 k-points, further k-points of its own for the field's response): 36 s on 16 vCPUs (Intel Xeon).", "pydefect, finite-size charge corrections, 18 runs: 2 to 4 s each on 4 vCPUs (AMD EPYC), summing to 48 s.", "Its runs, timed or not, include those on the perfect crystal, and any on an element, but not those behind its hull of competing phases."]}}